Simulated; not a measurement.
{"formula": "VMnRuZn", "space_group": "F-43m", "property": "optical response and colour of a metal", "method": {"name": "r²SCAN", "program": "dft", "known_error": "In our tests on 21 metals, its reflectance near 633 nm missed the measured one by 4 percentage points in the median, but by 19 to 28 in copper, TiN and AuAl₂, and in an earlier test by 38 in VN."}, "notes": ["The spectrum is that of independent particles, without local fields or spin–orbit coupling. The free electrons' damping isn't calculated, but taken as 0.1 eV. The transitions between bands are smeared by 0.1 eV, and their lifetimes, which would smooth peaks and dips, are left out.", "A reflectance is a flat surface's at normal incidence, and the colour is that of its mirror reflection in daylight. They and ε are means over polarisations. The film is free-standing and has that mean ε, and the sunlight is AM1.5G. The sphere is far smaller than the wavelength, and a value for a range is a mean over photon energy. The dip is the lowest clear local minimum from 390 to 750 nm, and its place is only rough.", "These are the figures of the magnetic order that is given, and can change much with that order. The plasma energy and colour can be far off if the moments are false.", "The lowest plasmon is taken as the first energy at which ε₁ rises through zero with an ε₂ under 2, or under 5 if that zero is sharp. The strongest peak of energy loss can lie far higher. Over 8 eV ε₁ often grazes zero, so the plasmon can be many eV wide, and another zero could have counted. Its energy hasn't been tested against measurement.", "The remaining notes are on the crystal's structure and ground state.", "r²SCAN can give a metal moments that are too large, or that the real one lacks, and can choose the wrong order."], "values": {"unscreened_plasma_energy_of_free_electrons_eV": 3.76, "lowest_plasmon_eV": 15.51, "interband_onset_eV": null, "reflectance_percent": {"450 nm": 54, "550 nm": 52, "633 nm": 51, "650 nm": 51}, "permittivity_at_633_nm": {"ε1": 7.5, "ε2": 22}, "dip_in_reflectance": {"wavelength_nm": 490, "reflectance_percent": 50}, "interband_ε2": {"0.5 eV": 58, "0.75 eV": 42, "1 eV": 39, "1.25 eV": 33, "1.5 eV": 22, "2 eV": 22, "3 eV": 28, "5 eV": 7.7}, "colour_CIELAB": {"L*": 77, "a*": 1, "b*": -2, "C*": 3}, "sunlight_absorbed_by_an_opaque_piece_percent": 43, "daylight_through_a_10_nm_film_percent": 20, "absorption_of_a_small_sphere_in_water_um2_per_um3": {"400 to 700 nm": 9.4, "700 to 1350 nm": 5.0}, "mean_interband_ε2_from_800_to_2500_nm": 37}, "structure": {"cell": {"a": 5.978}, "sites": [["V", "4a", 0, 0, 0], ["Mn", "4c", 0.25, 0.25, 0.25], ["Ru", "4d", 0.75, 0.75, 0.75], ["Zn", "4b", 0.5, 0.5, 0.5]], "relaxed_in": "r²SCAN", "starting_structure": "a calculated one from the Open Quantum Materials Database"}, "ground_state": {"method": "r²SCAN", "program": "dft", "energy_above_hull_meV_per_atom": 65, "magnetic_order": "ferrimagnetic"}, "notes_on_the_results": {"notes": ["The mean ε₁ first rises through zero at 0.77 eV, but with an ε₂ of 45 that is too damped to count as a plasmon. The lowest zero that is sharp, or has little loss, is the plasmon at 15.51 eV.", "Up to 8 eV, the mean ε₂ of the transitions between bands has a local peak of 28 at 3.0 eV. It is already over 1 at 0.3 eV, the lowest energy that is looked at, so no onset is given. A clear window, in which it stays under 1 just above the plasmon, is looked for only where the plasmon lies under 5 eV.", "The absorption of a small sphere of it in water has no strong, clear peak between 0.5 and 5 eV, but rises to 68 μm² per μm³ by 5 eV. The sphere's plasmon needs ε₁ near −3.5 and a small ε₂."]}, "run_times": {"this_property": ["r²SCAN single point with independent-particle optics (4 atoms, 16×16×16 k-mesh, 63 bands, k·p interpolation between the k-points, spin-polarised): 2.2 min on 4 vCPUs (Intel Xeon)."]}}